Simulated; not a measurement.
{"formula": "Mg13Pt2", "space_group": "P-1", "property": "orbital make-up of the electronic states", "method": {"name": "r²SCAN, with Löwdin's projections of the states", "program": "our DFT code", "known_error": "In our tests on 61 crystals, our DFT code and VASP agreed within 0.05 eV on a centre and 1 point on a share nine times in ten, but another choice of orbitals often changes a share by 10 to 60% of itself, and typically moves a centre by 0.1 eV, or by 0.3 for an early metal's d and 0.7 for a metal's p."}, "notes": ["Our DFT code projects the states on free atoms' orbitals, made orthogonal by Löwdin's method, and our own script averages over energy, so counts and shares are approximate.", "A shell's centre is the mean energy of the middle 80% of its filled states, over all its element's atoms, and its marks are the means around their 10% and 90% points. Its count includes its share of the bonds, so a formally empty shell has one too.", "Energies are from the Fermi level, and states are counted down to −12 eV. A shell may have gaps between its marks, so its centre is a mean and needn't be a level. Weight in a distant band can pull a mark far out, and the centre too.", "Densities of states are of both spins, and are converged to about 5%, except beside narrow peaks and in dips. Those at the Fermi level are averaged over about 0.1 eV, so beside a steep edge they take in its tail.", "These states are calculated without spin–orbit coupling, which would split Pt 5d."], "caution": "Some of these results are doubtful; see the notes after them.", "structure": {"cell": {"a": 5.993, "b": 7.305, "c": 8.061, "alpha": 67.45, "beta": 89.66, "gamma": 77.49}, "sites": [["Mg", "1a", 0, 0, 0], ["Mg", "2i", 0.0408, 0.5762, 0.6412], ["Mg", "2i", 0.1797, 0.0014, 0.653], ["Mg", "2i", 0.2256, 0.5735, 0.0252], ["Mg", "2i", 0.2909, 0.0878, 0.2602], ["Mg", "2i", 0.4314, 0.2274, 0.8664], ["Mg", "2i", 0.4763, 0.3443, 0.4323], ["Pt", "2i", 0.1899, 0.7223, 0.3093]], "relaxed_in": "r²SCAN", "starting_structure": "a calculated one from the Alexandria database"}, "values": {"filled_shells": {"Pt 5d": {"electrons_per_atom": 9.5, "centre_eV": -3.59, "lower_mark_eV": -4.2, "upper_mark_eV": -2.5}}, "states_at_the_fermi_level_per_eV_per_atom": 0.34, "mean_states_per_eV_per_atom_in_ranges_from_the_fermi_level": {"−1.5 to 0 eV": 0.37, "−0.3 to 0 eV": 0.33, "0 to 0.3 eV": 0.35, "0 to 1.5 eV": 0.36}, "shares_at_the_fermi_level_percent": {"Pt 5d": 4, "the rest": 96}, "states_at_the_fermi_level_per_eV_per_atom_of_its_element": {"Pt 5d": 0.11}}, "ground_state": {"method": "r²SCAN", "program": "our DFT code", "energy_above_hull_meV_per_atom": 42, "magnetic_order": "none"}, "notes_on_the_results": {"notes": ["Within 1.5 eV of the Fermi level the density of states, per eV and atom and averaged over about 0.1 eV, is highest (0.42) at −0.65 eV. Within 1.5 eV of the Fermi level it is lowest (0.33) at −0.15 eV.", "The rest of the states lies in shells that aren't named, such as most elements' outer s, or in no orbital, as between the atoms. At the Fermi level it is so large that the named shells are a poor description. Most metals' empty p shells aren't projected on, so their neighbours' counts and shares take in part of that weight."]}, "run_times": {"this_property": ["Our DFT code, r²SCAN single point with density of states (15 atoms, 180 k-points, 990-point k-mesh for the density of states): 98 s on 16 vCPUs (AMD EPYC)."]}}